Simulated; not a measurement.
{"material": "amorphous SiO₂/largely crystalline HfO₂ with an oxide layer of 75% In and 25% V", "family": "dipole layers between amorphous silica and largely crystalline hafnia", "design": {"dopant": "In", "codopant": "V", "share": 25}, "added_cations_1e14_per_cm2": {"In": 5.44, "V": 1.81}, "method": "Learned potentials made this structure. NEP89 quenched the two films, and PET-MAD relaxed them, and then, with every mass set to 25 u, melted the middle of the stack at 5000 K, held it at 3200 K for 4.5 ps, cooled it to 1400 K in 9 ps and then to 100 K, and relaxed it. r²SCAN at 500 eV (PAW, Γ point, dipole correction) then relaxed it for up to 12 steps, towards 0.12 eV/Å. Atoms tagged 0 stayed where the potentials put them, and those tagged 2 moved as one body. The undoped stacks' and crystalline oxides' values were calculated beforehand in the DFT code, with the same PAW files. A threshold shift is the vacuum step of a blank, which is the same stack with a layer of HfO₂, less this stack's.", "check_against_measurements": "This method missed its check: for six elements, differences between mean shifts were 0.32 V off, where 0.25 was allowed and predicting no change gives 0.44. That supports a large change's direction, and not its size. The other quantities are unchecked. No measured shift was compared for In. No measured shift was compared for V.", "limits": "There is no silicon channel, gate metal or fixed charge, and the layer was put at the interface by hand. The potentials have no explicit long-range electrostatics. PET-MAD's energies favour large dipoles more than r²SCAN's do, so it probably exaggerates differences between layers. The slab's free faces can set its gap. The melt's height is fixed by an assumed volume for each oxide, which the added thickness mostly repeats.", "note": "This is one small glass. Its step scatters from glass to glass by 0.6 to 1.2 V, depending on the layer, so only the mean of many is a prediction. A state's shares are as the DFT code divides it among the atoms, and another division would give other shares.", "zero_of_the_shifts": "The blank only adds HfO₂ to HfO₂, which should shift nothing, yet its vacuum step lies 0.26 ± 0.05 V from that of the stack with no layer, for an unknown cause. So the zero of these shifts is unsure by about that much, and those from the blank were mostly more negative than the measured ones. This layer's mean shift is negative from the blank and positive from the stack with no layer, so the calculation doesn't show which way it moves a threshold.", "threshold_shift_of_all_cells_V": {"mean": -0.093, "standard_error": 0.066, "cells": 123, "mean_from_the_stack_with_no_layer": 0.174}, "r2SCAN": {"vacuum_step_hafnia_less_silica_eV": -1.089, "slab_gap_eV": 2.952, "highest_filled_state_shares": {"O": 0.95, "Si": 0.01, "Hf": 0.02, "In": 0.02, "V": 0.0}, "lowest_empty_state_shares": {"O": 0.3, "Si": 0.01, "Hf": 0.02, "In": 0.08, "V": 0.59}, "threshold_shift_V": 0.082, "largest_force_left_eV_per_angstrom": 0.074, "dopants": {"In": {"effective_coordination_number": 5.03, "oxygen_bond_angstrom": 2.14, "share_of_its_oxygens_on_Si": 0.32, "share_of_its_oxygens_on_Hf": 0.6}, "V": {"effective_coordination_number": 3.75, "oxygen_bond_angstrom": 1.7, "share_of_its_oxygens_on_Si": 0.25, "share_of_its_oxygens_on_Hf": 0.25}}, "Si_O_Si_bridges": 42, "oxygens_on_one_Si": 12, "O_O_bonds": 0}, "structure_from_the_learned_potentials": {"cell_angstrom": [10.5, 10.5, 29.0], "elements": "O Si O Si O O O O O O Si O Si O O O O Si O Si O O O Si O O Si O O O O Si Si Si O O Si O Si O O O O O O O Si Si Si O Si O Si Si O Si O O O O Si O Si Si O O O O O O Si O O Hf O O Hf Hf Hf Hf O Hf O O Hf O Hf Hf Hf Hf O Hf O O O Hf O O Hf Hf O O O O O O O O O O O Hf Hf O O O O O Hf O Hf Hf O Hf Hf O O O Hf O O O O O O O Hf O O O O O O O O In O O O In In In V V In O O O O O O O O O O In", "tags": "0111001110100100101001000110011000001110001100011101000001111011111110112112122221121222211112211221122221221212112122212112111222211211111212111111111111111111111111", "positions_angstrom": [[3.092, 1.121, 7.525], [0.709, 7.648, 11.742], [5.308, 5.763, 9.791], [5.717, 9.608, 10.837], [2.183, 6.984, 5.733], [3.866, 6.94, 7.774], [1.517, 2.197, 9.506], [10.377, 7.514, 10.341], [5.48, 3.52, 11.42], [9.058, 6.115, 8.442], [2.633, 9.879, 10.777], [5.565, 9.463, 7.366], [1.804, 0.98, 8.49], [7.148, 8.698, 14.525], [3.583, 2.873, 5.71], [0.832, 9.074, 6.372], [8.956, 2.471, 10.705], [8.568, 6.41, 6.932], [1.92, 10.109, 9.344], [7.041, 9.083, 7.928], [3.903, 4.361, 8.007], [10.31, 8.196, 12.922], [1.005, 6.893, 8.045], [4.42, 4.039, 6.493], [9.868, 6.897, 6.043], [3.951, 2.074, 10.103], [5.47, 2.099, 10.62], [9.535, 0.22, 5.364], [8.294, 2.97, 7.993], [6.48, 1.186, 16.243], [4.159, 9.461, 10.431], [8.001, 0.454, 5.896], [0.483, 0.132, 6.098], [3.167, 1.306, 5.919], [6.786, 10.088, 5.159], [8.024, 4.979, 6.309], [1.684, 5.068, 10.932], [5.891, 8.808, 12.264], [5.713, 9.079, 13.897], [7.524, 7.674, 7.174], [7.779, 2.079, 5.718], [0.487, 0.898, 7.545], [6.739, 9.123, 9.598], [5.305, 6.352, 17.96], [7.997, 10.326, 7.426], [5.934, 3.531, 6.7], [3.774, 6.914, 6.129], [7.925, 3.066, 9.571], [2.495, 2.219, 10.792], [1.957, 8.672, 11.572], [7.532, 3.424, 6.642], [4.512, 8.402, 14.83], [3.947, 5.738, 8.881], [5.308, 9.598, 5.769], [4.627, 8.132, 5.418], [0.841, 7.464, 6.521], [4.285, 0.281, 5.352], [6.403, 5.719, 12.316], [6.538, 2.224, 9.439], [7.418, 2.696, 12.988], [5.388, 1.387, 15.091], [4.343, 5.45, 5.665], [10.457, 6.374, 9.185], [6.171, 4.954, 10.929], [7.54, 4.543, 10.135], [2.157, 3.625, 11.538], [0.406, 4.988, 9.919], [2.81, 5.755, 10.004], [5.23, 2.926, 14.58], [1.712, 0.873, 5.287], [9.54, 4.512, 14.848], [3.917, 1.321, 15.849], [3.85, 3.038, 21.835], [6.713, 4.818, 18.537], [0.239, 6.72, 17.627], [9.05, 8.284, 23.789], [1.467, 8.208, 18.492], [10.347, 3.033, 23.418], [2.436, 8.286, 22.317], [5.099, 3.034, 23.419], [6.571, 10.034, 22.027], [6.787, 1.422, 18.166], [2.666, 3.046, 18.038], [9.099, 6.533, 21.832], [9.136, 10.024, 19.735], [9.05, 1.286, 23.789], [10.347, 6.533, 23.417], [10.348, 10.032, 23.418], [7.684, 1.284, 22.314], [1.089, 4.652, 17.713], [2.667, 8.275, 20.196], [3.997, 3.121, 19.654], [10.475, 1.18, 19.98], [9.099, 10.032, 21.832], [3.801, 8.286, 23.793], [4.004, 6.814, 16.402], [5.33, 3.323, 17.898], [3.801, 4.79, 23.793], [2.435, 4.787, 22.318], [4.086, 6.458, 19.785], [5.164, 1.098, 19.325], [0.991, 4.784, 23.84], [3.801, 1.287, 23.792], [9.051, 4.785, 23.79], [1.322, 6.536, 22.028], [7.953, 1.318, 20.122], [9.101, 3.034, 21.831], [6.244, 8.283, 23.837], [7.902, 3.131, 18.262], [6.572, 3.033, 22.029], [5.437, 0.2, 14.005], [5.098, 10.033, 23.418], [1.427, 1.329, 18.563], [7.98, 8.289, 20.199], [6.243, 1.283, 23.84], [7.882, 6.523, 18.207], [1.322, 3.034, 22.03], [1.322, 10.036, 22.029], [7.685, 4.784, 22.314], [0.168, 2.845, 18.17], [2.434, 1.285, 22.318], [9.291, 6.563, 19.669], [10.464, 8.245, 19.827], [7.684, 8.284, 22.314], [4.09, 9.874, 19.675], [2.797, 6.673, 18.263], [2.152, 8.15, 16.244], [3.85, 10.035, 21.834], [5.098, 6.533, 23.418], [6.571, 6.533, 22.027], [3.85, 6.536, 21.833], [9.848, 3.45, 13.572], [7.664, 10.058, 18.261], [0.993, 8.284, 23.841], [1.372, 0.804, 16.329], [2.537, 10.032, 18.311], [9.355, 3.026, 19.711], [7.987, 4.803, 20.188], [9.867, 6.018, 14.333], [0.993, 1.283, 23.842], [9.176, 1.19, 16.171], [6.243, 4.782, 23.84], [5.215, 8.229, 20.005], [2.799, 4.738, 20.162], [0.059, 4.305, 16.099], [6.418, 4.605, 14.022], [5.328, 4.766, 19.999], [10.463, 10.001, 18.04], [5.895, 0.676, 11.277], [6.601, 8.23, 18.38], [0.397, 7.228, 15.487], [3.999, 3.606, 16.202], [8.916, 2.34, 12.528], [10.304, 0.086, 16.349], [3.342, 9.907, 16.193], [1.337, 6.16, 12.085], [5.045, 5.478, 15.4], [10.45, 4.896, 19.51], [7.995, 4.408, 15.29], [2.401, 0.802, 11.623], [2.64, 5.193, 16.298], [4.738, 9.023, 17.586], [2.741, 1.393, 20.148], [9.215, 0.704, 12.919], [10.02, 9.163, 15.363], [8.81, 9.323, 13.609]]}, "structure_after_r2SCAN": {"cell_angstrom": [10.5, 10.5, 29.0], "elements": "O Si O Si O O O O O O Si O Si O O O O Si O Si O O O Si O O Si O O O O Si Si Si O O Si O Si O O O O O O O Si Si Si O Si O Si Si O Si O O O O Si O Si Si O O O O O O Si O O Hf O O Hf Hf Hf Hf O Hf O O Hf O Hf Hf Hf Hf O Hf O O O Hf O O Hf Hf O O O O O O O O O O O Hf Hf O O O O O Hf O Hf Hf O Hf Hf O O O Hf O O O O O O O Hf O O O O O O O O In O O O In In In V V In O O O O O O O O O O In", "tags": "0111001110100100101001000110011000001110001100011101000001111011111110112112122221121222211112211221122221221212112122212112111222211211111212111111111111111111111111", "positions_angstrom": [[3.092, 1.121, 7.525], [0.799, 7.585, 11.727], [5.35, 5.77, 9.726], [5.727, 9.592, 10.741], [2.183, 6.984, 5.733], [3.866, 6.94, 7.774], [1.54, 2.185, 9.52], [10.405, 7.469, 10.368], [5.511, 3.537, 11.373], [9.058, 6.115, 8.442], [2.65, 9.849, 10.728], [5.565, 9.463, 7.366], [1.804, 0.98, 8.49], [7.054, 8.461, 14.357], [3.583, 2.873, 5.71], [0.832, 9.074, 6.372], [9.017, 2.357, 10.613], [8.568, 6.41, 6.932], [1.896, 10.096, 9.325], [7.041, 9.083, 7.928], [3.903, 4.361, 8.007], [10.458, 8.128, 12.966], [1.005, 6.893, 8.045], [4.42, 4.039, 6.493], [9.868, 6.897, 6.043], [3.971, 2.053, 10.13], [5.493, 2.076, 10.63], [9.535, 0.22, 5.364], [8.294, 2.97, 7.993], [6.651, 0.971, 15.711], [4.173, 9.483, 10.329], [8.001, 0.454, 5.896], [0.483, 0.132, 6.098], [3.167, 1.306, 5.919], [6.786, 10.088, 5.159], [8.024, 4.979, 6.309], [1.707, 5.014, 10.931], [5.948, 8.632, 12.034], [5.647, 8.78, 13.644], [7.524, 7.674, 7.174], [7.779, 2.079, 5.718], [0.487, 0.898, 7.545], [6.784, 9.126, 9.56], [5.412, 6.152, 17.47], [7.997, 10.326, 7.426], [5.934, 3.531, 6.7], [3.774, 6.914, 6.129], [7.947, 3.004, 9.555], [2.514, 2.179, 10.808], [2.044, 8.598, 11.517], [7.532, 3.424, 6.642], [4.419, 8.012, 14.406], [3.947, 5.738, 8.881], [5.308, 9.598, 5.769], [4.627, 8.132, 5.418], [0.841, 7.464, 6.521], [4.285, 0.281, 5.352], [6.506, 5.702, 12.231], [6.555, 2.171, 9.443], [7.422, 2.459, 12.8], [5.376, 1.138, 14.773], [4.343, 5.45, 5.665], [10.466, 6.351, 9.181], [6.223, 4.964, 10.847], [7.588, 4.486, 10.098], [2.167, 3.578, 11.558], [0.433, 4.966, 9.91], [2.844, 5.718, 10.029], [5.157, 2.623, 14.14], [1.712, 0.873, 5.287], [9.438, 4.372, 14.667], [4.024, 1.108, 15.709], [4.073, 2.855, 21.349], [6.898, 4.625, 17.992], [0.298, 6.575, 17.3], [9.274, 8.102, 23.303], [1.61, 8.04, 18.083], [10.571, 2.85, 22.931], [2.659, 8.103, 21.83], [5.323, 2.851, 22.933], [6.794, 9.851, 21.541], [6.996, 1.244, 17.644], [2.848, 2.884, 17.616], [9.323, 6.35, 21.346], [9.29, 9.841, 19.276], [9.274, 1.104, 23.303], [10.57, 6.35, 22.931], [10.572, 9.85, 22.932], [7.908, 1.101, 21.828], [1.255, 4.537, 17.357], [2.887, 8.084, 19.709], [4.226, 2.926, 19.185], [10.671, 1.024, 19.549], [9.323, 9.85, 21.346], [4.025, 8.104, 23.307], [4.024, 6.569, 15.968], [5.522, 3.102, 17.412], [4.024, 4.608, 23.307], [2.658, 4.604, 21.832], [4.271, 6.261, 19.298], [5.383, 0.889, 18.826], [1.215, 4.601, 23.354], [4.024, 1.104, 23.306], [9.274, 4.603, 23.304], [1.546, 6.353, 21.542], [8.147, 1.129, 19.628], [9.324, 2.851, 21.345], [6.467, 8.1, 23.351], [8.092, 2.946, 17.805], [6.796, 2.85, 21.542], [5.196, -0.142, 13.793], [5.322, 9.85, 22.932], [1.6, 1.158, 18.156], [8.164, 8.104, 19.702], [6.466, 1.101, 23.354], [8.016, 6.352, 17.685], [1.545, 2.851, 21.544], [1.545, 9.853, 21.543], [7.909, 4.601, 21.828], [0.388, 2.699, 17.745], [2.658, 1.102, 21.832], [9.45, 6.402, 19.161], [10.647, 8.083, 19.431], [7.908, 8.102, 21.828], [4.295, 9.679, 19.167], [2.864, 6.411, 17.837], [2.122, 7.937, 15.85], [4.073, 9.852, 21.348], [5.322, 6.35, 22.932], [6.794, 6.351, 21.541], [4.074, 6.354, 21.347], [9.803, 3.271, 13.43], [7.819, 9.854, 17.776], [1.216, 8.101, 23.355], [1.441, 0.51, 15.772], [2.683, 9.863, 17.862], [9.541, 2.866, 19.246], [8.166, 4.648, 19.676], [9.59, 5.882, 14.084], [1.216, 1.1, 23.355], [9.272, 1.114, 16.041], [6.466, 4.6, 23.353], [5.429, 8.048, 19.492], [3.007, 4.544, 19.69], [0.05, 4.283, 15.825], [6.431, 4.315, 13.743], [5.53, 4.58, 19.49], [10.668, 9.851, 17.667], [5.899, 0.633, 11.27], [6.74, 8.045, 17.809], [0.315, 7.062, 15.129], [4.033, 3.374, 15.817], [8.947, 2.117, 12.407], [10.342, -0.074, 16.013], [3.332, 9.682, 15.73], [1.392, 6.099, 12.099], [5.062, 5.183, 15.036], [10.634, 4.728, 19.132], [7.914, 4.149, 15.16], [2.411, 0.747, 11.611], [2.662, 4.981, 15.83], [4.805, 8.779, 17.081], [2.956, 1.212, 19.68], [9.225, 0.467, 12.786], [9.773, 8.94, 15.28], [8.726, 9.087, 13.464]]}, "run_times": ["melt and quench of 2 cells with the learned potential PET-MAD, 64 runs (166 atoms): 2,128 to 5,548 s each on 4 vCPUs (AMD EPYC, Intel Xeon).", "r²SCAN relaxation, 127 runs (166 atoms): 118 to 1,987 s each on 16 vCPUs (AMD EPYC, Intel Xeon).", "HSE06 single point, 4 runs (166 atoms): 522 to 996 s each on 16 vCPUs (AMD EPYC, Intel Xeon)."]}